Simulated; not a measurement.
{"formula": "Zr4FeCo", "space_group": "I422", "property": "magnetic moments under pressure", "method": {"name": "r²SCAN, from cells of slightly less and more volume with the shape and atoms relaxed, at 0 K", "program": "dft", "known_error": "In our tests of r²SCAN on three strongly magnetic metals, the net moment's fall with pressure was within 12% of the measured one in two of them, but three times too small in YFe₂, and in 29 crystals whose d ln m/d ln V was 1 or more, another meta-GGA found no magnetic order in half, and typically differed by a factor of two in the rest."}, "notes": ["The remaining notes are on the crystal's structure and ground state.", "r²SCAN puts the magnetic metals Cr, Fe and Co too low in energy beside many of their compounds, so one that has been made can seem unstable, most of all where that element is among its competing phases.", "r²SCAN can give a metal moments that are too large, or that the real one lacks, and can choose the wrong order."], "caution": "The crystal's structure or ground state is in some doubt; see the notes after the results.", "structure": {"cell": {"a": 6.303, "c": 5.662}, "sites": [["Zr", "8j", 0.3238, 0.8238, 0.25], ["Fe", "2a", 0, 0, 0], ["Co", "2b", 0, 0, 0.5]], "relaxed_in": "r²SCAN", "starting_structure": "a calculated one from the Materials Project"}, "values": {"log_moment_slope_with_log_volume": 3.78, "hydrostatic_bulk_modulus_GPa": 110}, "ground_state": {"method": "r²SCAN", "program": "dft", "energy_above_hull_meV_per_atom": 81, "magnetic_order": "antiferromagnetic"}, "notes_on_the_results": {"notes": ["With 2% less and more volume (steps of 0.02 in ln V), and the shape and atoms relaxed, in the same magnetic order, the pressure changes by +2.29 and −2.11 GPa, which is a bulk modulus of 110 GPa. Each 1% of volume changes a by 0.32% and c by 0.37%.", "The integral of the spin density's size, which is 0.56 μB per atom, changes by −7.56% when squeezed and by +7.55% when stretched, so d ln m/d ln V is 3.78.", "The remaining notes are on the crystal's structure and ground state.", "In its magnetic order, a distortion strains the crystal by up to 0.2%, which is averaged out in the structure that is given."]}, "run_times": {"this_property": ["r²SCAN relaxation in a fixed cell, 8 runs (12 atoms, 384 k-points, spin-polarised): from 48 s (1 step) to 79 s (3 steps) on 16 vCPUs (AMD EPYC), summing to 9.1 min."]}}